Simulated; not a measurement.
{"series": "Ions by the loss of F from ZnFX, in the gas", "what_changes": "the ligand X", "about": "These values are gathered from the members' own records, and the series may have further members that aren't given here. A pair of members is compared in the methods that have both. The methods disagree on it if two put it in opposite orders, each by more than any stated margin, and it's otherwise too close to tell if one is within that margin. Signs are counted likewise. A percentage is null where the mean size is within the margin. Agreement between methods doesn't show that they're right.", "quantities": [{"quantity": "the threshold at 0 K of dissociative attachment, with the electron on what is lost, in eV", "methods_and_checks": ["A threshold is the least energy that an electron has to bring for the parts at rest, with no barrier or resonance calculated, and a negative one means that the step gives out energy. Single points in PySCF, in a triple-zeta basis with diffuse functions (quadruple zeta for CCSD(T)), on ωB97X-D3(BJ) structures, with a shared spin–orbit shift and, unless the value is vertical, zero-point energy. A member may never have been made. Each ion has the lowest form that any start reached. Other isomers weren't searched for, and may lie lower. Thresholds of attachment aren't checked against measurements."], "members": [{"member": "e⁻ + ZnHF → ZnH + F⁻ (X = H)", "ωB97M-V": 2.14, "PBE0-D3(BJ)": 2.08, "r²SCAN-D4": 2.15, "B2GP-PLYP-D3(BJ)": 2.11, "CCSD(T)": 2.25}, {"member": "e⁻ + ZnMeF → ZnMe + F⁻ (X = Me)", "ωB97M-V": 2.19, "PBE0-D3(BJ)": 2.14, "r²SCAN-D4": 2.2, "B2GP-PLYP-D3(BJ)": 2.14, "CCSD(T)": 2.29}, {"member": "e⁻ + ZnEtF → ZnEt + F⁻ (X = Et)", "ωB97M-V": 2.15, "PBE0-D3(BJ)": 2.09, "r²SCAN-D4": 2.15, "B2GP-PLYP-D3(BJ)": 2.09, "CCSD(T)": 2.24}, {"member": "e⁻ + ZnF2 → ZnF + F⁻ (X = F)", "ωB97M-V": 1.78, "PBE0-D3(BJ)": 1.74, "r²SCAN-D4": 1.79, "B2GP-PLYP-D3(BJ)": 1.73, "CCSD(T)": 1.91}, {"member": "e⁻ + ZnFCl → ZnCl + F⁻ (X = Cl)", "ωB97M-V": 1.82, "PBE0-D3(BJ)": 1.77, "r²SCAN-D4": 1.83, "B2GP-PLYP-D3(BJ)": 1.76, "CCSD(T)": 1.94}, {"member": "e⁻ + ZnFBr → ZnBr + F⁻ (X = Br)", "ωB97M-V": 1.79, "PBE0-D3(BJ)": 1.73, "r²SCAN-D4": 1.8, "B2GP-PLYP-D3(BJ)": 1.73, "CCSD(T)": 1.91}, {"member": "e⁻ + ZnFI → ZnI + F⁻ (X = I)", "ωB97M-V": 1.76, "PBE0-D3(BJ)": 1.7, "r²SCAN-D4": 1.77, "B2GP-PLYP-D3(BJ)": 1.7, "CCSD(T)": 1.86}, {"member": "e⁻ + ZnF(NH2) → Zn(NH2) + F⁻ (X = NH2, amido)", "ωB97M-V": 2.07, "PBE0-D3(BJ)": 2.01, "r²SCAN-D4": 2.05, "B2GP-PLYP-D3(BJ)": 2.01, "CCSD(T)": 2.17}, {"member": "e⁻ + ZnF(OH) → Zn(OH) + F⁻ (X = OH, hydroxo)", "ωB97M-V": 1.92, "PBE0-D3(BJ)": 1.87, "r²SCAN-D4": 1.92, "B2GP-PLYP-D3(BJ)": 1.87, "CCSD(T)": 2.03}, {"member": "e⁻ + ZnF(acac) → Zn(acac) + F⁻ (X = acac, acetylacetonato)", "ωB97M-V": 1.99, "PBE0-D3(BJ)": 1.95, "r²SCAN-D4": 1.97, "B2GP-PLYP-D3(BJ)": 1.94}], "agreement": {"margin": 0.05, "all methods": {"on_each_member's_sign": {"agree": 10, "disagree": 0}, "on_each_pair's_order": {"agree": 36, "disagree": 0, "too_close_to_tell": 9}}, "PBE0-D3(BJ) against ωB97M-V": {"on_each_member's_sign": {"agree": 10, "disagree": 0}, "on_each_pair's_order": {"agree": 37, "disagree": 0, "too_close_to_tell": 8}, "mean_difference": -0.053, "mean_absolute_difference_as_percent_of_the_mean_size": 2.7, "mean_absolute_difference_in_changes_between_members_as_percent_of_their_mean_size": 4.5}, "r²SCAN-D4 against ωB97M-V": {"on_each_member's_sign": {"agree": 10, "disagree": 0}, "on_each_pair's_order": {"agree": 36, "disagree": 0, "too_close_to_tell": 9}, "mean_difference": 0.002, "mean_absolute_difference_as_percent_of_the_mean_size": 0.5, "mean_absolute_difference_in_changes_between_members_as_percent_of_their_mean_size": 6.2}, "B2GP-PLYP-D3(BJ) against ωB97M-V": {"on_each_member's_sign": {"agree": 10, "disagree": 0}, "on_each_pair's_order": {"agree": 37, "disagree": 0, "too_close_to_tell": 8}, "mean_difference": -0.053, "mean_absolute_difference_as_percent_of_the_mean_size": 2.7, "mean_absolute_difference_in_changes_between_members_as_percent_of_their_mean_size": 4.8}, "CCSD(T) against ωB97M-V": {"on_each_member's_sign": {"agree": 9, "disagree": 0}, "on_each_pair's_order": {"agree": 28, "disagree": 0, "too_close_to_tell": 8}, "mean_difference": 0.109, "mean_absolute_difference_as_percent_of_the_mean_size": 5.6, "mean_absolute_difference_in_changes_between_members_as_percent_of_their_mean_size": 7.1}}}, {"quantity": "the threshold at 0 K of dissociative ionisation, in eV", "methods_and_checks": ["A threshold is the least energy that an electron has to bring for the parts at rest, with no barrier or resonance calculated, and a negative one means that the step gives out energy. Single points in PySCF, in a triple-zeta basis with diffuse functions (quadruple zeta for CCSD(T)), on ωB97X-D3(BJ) structures, with a shared spin–orbit shift and, unless the value is vertical, zero-point energy. A member may never have been made. Each ion has the lowest form that any start reached. Other isomers weren't searched for, and may lie lower. The check that follows covers only the members that are marked as within it. On 16 measured thresholds of dissociative ionisation (of halomethanes, three hydrides and three carbonyls), ωB97M-V is off by a mean of 0.25 eV (2.1%), which passes the limit of 3% that was set beforehand, as do its trends."], "members": [{"member": "e⁻ + ZnHF → ZnH⁺ + F + 2 e⁻ (X = H)", "ωB97M-V": 13.3, "PBE0-D3(BJ)": 13.23, "r²SCAN-D4": 13.55, "B2GP-PLYP-D3(BJ)": 13.33, "CCSD(T)": 13.4}, {"member": "e⁻ + ZnMeF → ZnMe⁺ + F + 2 e⁻ (X = Me)", "ωB97M-V": 12.78, "PBE0-D3(BJ)": 12.66, "r²SCAN-D4": 12.93, "B2GP-PLYP-D3(BJ)": 12.73, "CCSD(T)": 12.87}, {"member": "e⁻ + ZnEtF → ZnEt⁺ + F + 2 e⁻ (X = Et)", "ωB97M-V": 12.46, "PBE0-D3(BJ)": 12.29, "r²SCAN-D4": 12.53, "B2GP-PLYP-D3(BJ)": 12.38, "CCSD(T)": 12.54}, {"member": "e⁻ + ZnF2 → ZnF⁺ + F + 2 e⁻ (X = F)", "ωB97M-V": 14.5, "PBE0-D3(BJ)": 14.46, "r²SCAN-D4": 14.74, "B2GP-PLYP-D3(BJ)": 14.52, "CCSD(T)": 14.59}, {"member": "e⁻ + ZnFCl → ZnCl⁺ + F + 2 e⁻ (X = Cl)", "ωB97M-V": 14.03, "PBE0-D3(BJ)": 13.96, "r²SCAN-D4": 14.25, "B2GP-PLYP-D3(BJ)": 14.04, "CCSD(T)": 14.15}, {"member": "e⁻ + ZnFBr → ZnBr⁺ + F + 2 e⁻ (X = Br)", "ωB97M-V": 13.77, "PBE0-D3(BJ)": 13.68, "r²SCAN-D4": 13.97, "B2GP-PLYP-D3(BJ)": 13.76, "CCSD(T)": 13.89}, {"member": "e⁻ + ZnFI → ZnI⁺ + F + 2 e⁻ (X = I)", "ωB97M-V": 13.38, "PBE0-D3(BJ)": 13.27, "r²SCAN-D4": 13.55, "B2GP-PLYP-D3(BJ)": 13.33, "CCSD(T)": 13.45}, {"member": "e⁻ + ZnF(NH2) → Zn(NH2)⁺ + F + 2 e⁻ (X = NH2, amido)", "ωB97M-V": 13.37, "PBE0-D3(BJ)": 13.24, "r²SCAN-D4": 13.49, "B2GP-PLYP-D3(BJ)": 13.32, "CCSD(T)": 13.44}, {"member": "e⁻ + ZnF(OH) → Zn(OH)⁺ + F + 2 e⁻ (X = OH, hydroxo)", "ωB97M-V": 13.9, "PBE0-D3(BJ)": 13.81, "r²SCAN-D4": 14.07, "B2GP-PLYP-D3(BJ)": 13.88, "CCSD(T)": 13.98}, {"member": "e⁻ + ZnF(acac) → Zn(acac)⁺ + F + 2 e⁻ (X = acac, acetylacetonato)", "ωB97M-V": 12.1, "PBE0-D3(BJ)": 11.99, "r²SCAN-D4": 12.17, "B2GP-PLYP-D3(BJ)": 12.09}], "agreement": {"margin": 0.05, "all methods": {"on_each_member's_sign": {"agree": 10, "disagree": 0}, "on_each_pair's_order": {"agree": 42, "disagree": 1, "too_close_to_tell": 2}}, "PBE0-D3(BJ) against ωB97M-V": {"on_each_member's_sign": {"agree": 10, "disagree": 0}, "on_each_pair's_order": {"agree": 42, "disagree": 0, "too_close_to_tell": 3}, "mean_difference": -0.1, "mean_absolute_difference_as_percent_of_the_mean_size": 0.7, "mean_absolute_difference_in_changes_between_members_as_percent_of_their_mean_size": 4.8}, "r²SCAN-D4 against ωB97M-V": {"on_each_member's_sign": {"agree": 10, "disagree": 0}, "on_each_pair's_order": {"agree": 42, "disagree": 1, "too_close_to_tell": 2}, "mean_difference": 0.166, "mean_absolute_difference_as_percent_of_the_mean_size": 1.2, "mean_absolute_difference_in_changes_between_members_as_percent_of_their_mean_size": 8.7}, "B2GP-PLYP-D3(BJ) against ωB97M-V": {"on_each_member's_sign": {"agree": 10, "disagree": 0}, "on_each_pair's_order": {"agree": 42, "disagree": 0, "too_close_to_tell": 3}, "mean_difference": -0.021, "mean_absolute_difference_as_percent_of_the_mean_size": 0.2, "mean_absolute_difference_in_changes_between_members_as_percent_of_their_mean_size": 4.8}, "CCSD(T) against ωB97M-V": {"on_each_member's_sign": {"agree": 9, "disagree": 0}, "on_each_pair's_order": {"agree": 33, "disagree": 0, "too_close_to_tell": 3}, "mean_difference": 0.0911, "mean_absolute_difference_as_percent_of_the_mean_size": 0.7, "mean_absolute_difference_in_changes_between_members_as_percent_of_their_mean_size": 3.0}}}, {"quantity": "the threshold at 0 K of dissociative attachment, with the electron on what remains, in eV", "methods_and_checks": ["A threshold is the least energy that an electron has to bring for the parts at rest, with no barrier or resonance calculated, and a negative one means that the step gives out energy. Single points in PySCF, in a triple-zeta basis with diffuse functions (quadruple zeta for CCSD(T)), on ωB97X-D3(BJ) structures, with a shared spin–orbit shift and, unless the value is vertical, zero-point energy. A member may never have been made. Each ion has the lowest form that any start reached. Other isomers weren't searched for, and may lie lower. Thresholds of attachment aren't checked against measurements."], "members": [{"member": "e⁻ + ZnHF → ZnH⁻ + F (X = H)", "ωB97M-V": 4.65, "PBE0-D3(BJ)": 4.54, "r²SCAN-D4": 4.7, "B2GP-PLYP-D3(BJ)": 4.74, "CCSD(T)": 4.74}, {"member": "e⁻ + ZnMeF → ZnMe⁻ + F (X = Me)", "ωB97M-V": 4.72, "PBE0-D3(BJ)": 4.61, "r²SCAN-D4": 4.76, "B2GP-PLYP-D3(BJ)": 4.73, "CCSD(T)": 4.77}, {"member": "e⁻ + ZnEtF → ZnEt⁻ + F (X = Et)", "ωB97M-V": 4.7, "PBE0-D3(BJ)": 4.6, "r²SCAN-D4": 4.76, "B2GP-PLYP-D3(BJ)": 4.72, "CCSD(T)": 4.76}, {"member": "e⁻ + ZnF2 → ZnF⁻ + F (X = F)", "ωB97M-V": 3.15, "PBE0-D3(BJ)": 3.08, "r²SCAN-D4": 3.2, "B2GP-PLYP-D3(BJ)": 3.18, "CCSD(T)": 3.3}, {"member": "e⁻ + ZnFCl → ZnCl⁻ + F (X = Cl)", "ωB97M-V": 3.0, "PBE0-D3(BJ)": 2.93, "r²SCAN-D4": 3.07, "B2GP-PLYP-D3(BJ)": 3.02, "CCSD(T)": 3.14}, {"member": "e⁻ + ZnFBr → ZnBr⁻ + F (X = Br)", "ωB97M-V": 2.89, "PBE0-D3(BJ)": 2.81, "r²SCAN-D4": 2.96, "B2GP-PLYP-D3(BJ)": 2.9, "CCSD(T)": 3.02}, {"member": "e⁻ + ZnFI → ZnI⁻ + F (X = I)", "ωB97M-V": 2.76, "PBE0-D3(BJ)": 2.69, "r²SCAN-D4": 2.84, "B2GP-PLYP-D3(BJ)": 2.78, "CCSD(T)": 2.88}, {"member": "e⁻ + ZnF(NH2) → Zn(NH2)⁻ + F (X = NH2, amido)", "ωB97M-V": 4.19, "PBE0-D3(BJ)": 4.1, "r²SCAN-D4": 4.22, "B2GP-PLYP-D3(BJ)": 4.2, "CCSD(T)": 4.27}, {"member": "e⁻ + ZnF(OH) → Zn(OH)⁻ + F (X = OH, hydroxo)", "ωB97M-V": 3.69, "PBE0-D3(BJ)": 3.62, "r²SCAN-D4": 3.74, "B2GP-PLYP-D3(BJ)": 3.71, "CCSD(T)": 3.8}, {"member": "e⁻ + ZnF(acac) → Zn(acac)⁻ + F (X = acac, acetylacetonato)", "ωB97M-V": 3.94, "PBE0-D3(BJ)": 3.86, "r²SCAN-D4": 4.0, "B2GP-PLYP-D3(BJ)": 3.97}], "agreement": {"margin": 0.05, "all methods": {"on_each_member's_sign": {"agree": 10, "disagree": 0}, "on_each_pair's_order": {"agree": 42, "disagree": 0, "too_close_to_tell": 3}}, "PBE0-D3(BJ) against ωB97M-V": {"on_each_member's_sign": {"agree": 10, "disagree": 0}, "on_each_pair's_order": {"agree": 43, "disagree": 0, "too_close_to_tell": 2}, "mean_difference": -0.085, "mean_absolute_difference_as_percent_of_the_mean_size": 2.3, "mean_absolute_difference_in_changes_between_members_as_percent_of_their_mean_size": 2.0}, "r²SCAN-D4 against ωB97M-V": {"on_each_member's_sign": {"agree": 10, "disagree": 0}, "on_each_pair's_order": {"agree": 43, "disagree": 0, "too_close_to_tell": 2}, "mean_difference": 0.056, "mean_absolute_difference_as_percent_of_the_mean_size": 1.5, "mean_absolute_difference_in_changes_between_members_as_percent_of_their_mean_size": 1.9}, "B2GP-PLYP-D3(BJ) against ωB97M-V": {"on_each_member's_sign": {"agree": 10, "disagree": 0}, "on_each_pair's_order": {"agree": 42, "disagree": 0, "too_close_to_tell": 3}, "mean_difference": 0.026, "mean_absolute_difference_as_percent_of_the_mean_size": 0.7, "mean_absolute_difference_in_changes_between_members_as_percent_of_their_mean_size": 2.3}, "CCSD(T) against ωB97M-V": {"on_each_member's_sign": {"agree": 9, "disagree": 0}, "on_each_pair's_order": {"agree": 33, "disagree": 0, "too_close_to_tell": 3}, "mean_difference": 0.103, "mean_absolute_difference_as_percent_of_the_mean_size": 2.8, "mean_absolute_difference_in_changes_between_members_as_percent_of_their_mean_size": 4.4}}}]}